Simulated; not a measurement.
{"series": "Guests put into the same voids of amorphous Ru₄₆W₂₈N₂₆, in which only the guest changes", "guest": "In", "host": "amorphous Ru₄₆W₂₈N₂₆", "what": "One extra In atom, put in turn into each cell's roomiest void and the roomiest that lies 4.5 Å or more from that, and the lowest way that was found out of the place in which it comes to rest. That can be the site of a host atom, which it has pushed away. These are single hops, often uphill or with neighbours moving too, and not a path across the film.", "method": "Plane-wave PAW DFT in our DFT code, in neutral cells at the host's own lattice, with a Gaussian smearing of 0.1 eV and no vibrational terms. r²SCAN relaxed the atoms to about 0.025 eV/Å, and ran climbing-image elastic bands to 0.06, at the one k-point (¼, ¼, ¼) and without the program's default test that a top has only one unstable direction. Its energies are single points with a search for lower electronic states, on a shifted 2×2×2 mesh, with a smooth cutoff centred on 510 eV, and are extrapolated to no smearing. PBEsol and RPBE have the same structures, scaled to the host's volume in that functional, with no relaxation or search of their own, so a very low barrier can come out negative. They start from r²SCAN's state, or for a foreign guest from V to Ni afresh, with a moment on it.", "search": "The learned potential PET-MAD-S 1.6 let the guest fall, up to six times, to any lower state that it found within 2 Å or behind a barrier under 0.3 eV. It then pulled it in up to 16 directions until it rested in a well 2 Å or more away, and relaxed up to six of those paths. r²SCAN ran up to four of the lowest. From r²SCAN's start, another learned potential then made bands to up to 32 points around the guest, and r²SCAN ran up to three of the lowest. Where r²SCAN met a lower start, both searches proposed again from there, for up to six rounds in all. r²SCAN's lowest band from the last start that moves the guest 1.8 Å or more is given, with any that ends in a well preferred.", "definitions": "The solution energy is the cell's with the guest, less the host's and that of an atom of the guest's element. Where the host relaxed to a lower state once the guest was taken out, that state is the reference (host_settled_by_eV). The barrier is the path's top over its start, and the top over the element is the sum of those two. Any settling of the glass along the path counts in its top and end. Where the guest's resting place includes the chief moves of a still lower state, which the same cell reached once a guest was taken out in another run, that one is the reference (host_settled_in_another_run_by_eV). An element's reference is its crystal, relaxed in each functional: body-centred tetragonal In. A rate is (kT/h) exp(−barrier/kT), with that prefactor assumed, for a guest that is already at the start. It ignores the hop back, and so is no rate of diffusion. Neighbours lie within 0.45 Å of the sum of the two covalent radii. Charges and volumes are Bader's, and are null where the program warned of unstable basins at or beside the guest, and for Be, whose charges proved erratic. Moments are Hirshfeld's, and in a host that is otherwise no magnet a small one on the cell alone may be an artefact. atoms_near lists those within 3.6 Å of the guest, by their x, y and z from it in Å. band is at the one k-point, and gives each image's distance of the guest from its start in Å, and its energy in eV. Of the other bands, an unfinished one was usually stopped as too high, so its top is no saddle, and one to no well ends under 0.05 eV below its top. band's_warnings are the program's own codes. estimated_change_at_a_relaxed_volume_eV comes from the pressures and the bulk modulus, and isn't included in any value.", "lab_check": "This missed its check. It rests on three loose measurements of Cu's activation energy, with a mark of 25% on average. The last probably includes the energy of solution, and our mean top over the element is 58% under it. We found no value that we could use for amorphous Ta–N, Ta–Si–N, Ti–Si–N, W–N or a carbide. In 32 scored cases in metallic glasses the same barrier was on average 53% off, and too low in all. So these single hops' barriers and rates shouldn't be taken for those of long-range diffusion. No solution energy was checked.", "known_errors": "Sites differ, so in nitrides and carbides a case's mean solution energy has a standard error of about 0.24 eV (34% of its typical size), and its mean barrier one of 0.23 eV (18%). In other hosts those are 0.16 eV (26%) and 0.18 eV (16%). A missed path leaves a barrier too high, and a missed site leaves a solution energy too high and usually its barrier too low. A settling of the glass that no run exposed counts as binding, and leaves a solution energy too low. The later rounds of the search lowered the first round's top by over 0.1 eV in 161 of 791 voids. In 5% of hops the motion across the top is chiefly the host's, so the barrier of the guest's own step may differ. In 15 cases, a search twice as hard from another seed moved 90 solution energies by a mean of 0.24 eV (31% of their mean size): 22 down and 14 up by over 0.1 eV, and at worst by 2.0. It moved 88 barriers by a mean of 0.29 eV (22% of their mean size): 22 down and 24 up by over 0.1 eV, and at worst by 2.5. It moved those 15 cases' mean barriers by a mean of 0.16 eV (12% of their mean size). Going from the one k-point to the mesh moved 1309 barriers of voids and vacancies by a mean of 0.05 eV (5% of their mean size), and a 3×3×3 mesh then moved 16 voids' barriers by a mean of 0.02 eV (1% of their mean size). VASP's r²SCAN, on the same structures, differed from 23 barriers by a mean of 0.005 eV (0.5% of their mean size). The test of a top's order left 13 voids' barriers unchanged, 12 of them in metallic glasses. Three more, in trial cells of nitrides, gave no comparison, as the repeat found a lower start. No larger cell was tried.", "the_host": {"cells": "3 periodic cells with no surface, chosen from four or five for a low energy and no strong Bragg peak, though so small a cell can be partly ordered or demixed. Learned potentials quenched them from the melt (NEP89, under 1 GPa, at about 9 and 30 K/ps; PET-MAD-S 1.6 at about 200 K/ps), with springs to keep hot anions from pairing. The learned PET-MAD-S 1.6 annealed each briefly and kept whichever of 400 or more local disturbances, swaps of unlike atoms among them, lowered it, and r²SCAN relaxed it to about zero stress. Such a glass can still settle further, and a deposited film can be more porous, less pure or crystalline.", "atoms_in_a_cell": {"N": 28, "Ru": 50, "W": 30}, "in_r²SCAN_without_spin": {"density_g_cm3": 13.04, "one_cell's_rough_bulk_modulus_GPa": 260, "states_at_the_Fermi_level_per_eV_and_atom": 0.58, "mean_Bader_charges_e": {"N": -1.32, "Ru": -0.07, "W": 1.34}}}, "over_the_voids": {"solution_energy_eV": {"count": 6, "mean": {"r²SCAN": 0.78, "PBEsol": 0.69, "RPBE": 1.08}, "r²SCAN's_range": [-0.14, 1.95], "r²SCAN's_standard_error": 0.31, "methods'_agreement_beyond_0.05_eV": {"on_each_member's_sign": {"agree": 5, "disagree": 1}, "on_each_pair's_order": {"agree": 14, "disagree": 1}}}, "barrier_eV": {"count": 6, "mean": {"r²SCAN": 2.19, "PBEsol": 2.33, "RPBE": 1.97}, "r²SCAN's_range": [0.93, 3.63], "r²SCAN's_standard_error": 0.4, "methods'_agreement_beyond_0.05_eV": {"on_each_member's_sign": {"agree": 6, "disagree": 0}, "on_each_pair's_order": {"agree": 13, "disagree": 1, "too_close_to_tell": 1}}}, "top_over_the_element_eV": {"count": 6, "mean": {"r²SCAN": 2.97, "PBEsol": 3.02, "RPBE": 3.05}, "r²SCAN's_range": [0.79, 4.43], "r²SCAN's_standard_error": 0.58, "methods'_agreement_beyond_0.05_eV": {"on_each_member's_sign": {"agree": 6, "disagree": 0}, "on_each_pair's_order": {"agree": 14, "disagree": 0, "too_close_to_tell": 1}}}}, "voids": [{"cell": 1, "solution_energy_eV": {"r²SCAN": 0.51, "PBEsol": 0.26, "RPBE": 0.88}, "barrier_eV": {"r²SCAN": 1.54, "PBEsol": 1.92, "RPBE": 1.41}, "top_over_the_element_eV": {"r²SCAN": 2.05, "PBEsol": 2.19, "RPBE": 2.29}, "end_over_start_eV": {"r²SCAN": 0.72, "PBEsol": 1.23, "RPBE": 0.68}, "log10_of_the_hop's_rate_per_s": {"100 °C": {"r²SCAN": -7.9, "PBEsol": -13.1, "RPBE": -6.2, "spread": 6.9}, "400 °C": {"r²SCAN": 1.6, "PBEsol": -1.2, "RPBE": 2.6, "spread": 3.8}}, "in_r²SCAN": {"start's_distance_from_the_void_Å": 0.9, "at_the_start": {"neighbours": {"Ru": {"count": 3, "shortest_Å": 2.67, "mean_Å": 2.79}, "W": {"count": 5, "shortest_Å": 2.82, "mean_Å": 3.03}}, "charge_e": 0.44, "volume_Å³": 17.9, "moment_μB": 0.0, "atoms_near": "Ru -1.91 0.81 1.67; N 1.06 -0.25 2.50; Ru 2.35 -0.06 -1.40; N -2.77 -0.22 0.08; W 1.49 -1.86 1.50; W 0.02 0.68 -2.87; Ru 2.49 1.46 0.68; W -0.32 2.97 0.01; N -0.85 2.25 -1.85; W -2.46 1.20 -1.33; N 1.11 -1.02 -2.69; N -1.60 -2.54 -0.88; N 0.93 -3.04 -0.08; W 0.46 1.70 2.87; Ru -0.68 -0.86 3.20; N 1.68 3.10 -0.02"}, "host_atoms_displaced_over_1_Å_at_the_start": {"N": 2}, "rise_in_the_cell's_pressure_on_insertion_GPa": 1.75, "estimated_change_at_a_relaxed_volume_eV": {"solution_energy": -0.05, "barrier": -0.21}, "at_the_top": {"neighbours": {"N": {"count": 2, "shortest_Å": 2.16, "mean_Å": 2.25}, "Ru": {"count": 4, "shortest_Å": 2.59, "mean_Å": 2.7}, "W": {"count": 2, "shortest_Å": 2.7, "mean_Å": 2.83}}, "charge_e": 0.86, "volume_Å³": 15.9, "moment_μB": 0.0, "atoms_near": "N -1.68 1.08 -0.83; N -0.53 -1.38 -1.80; Ru 0.47 0.52 2.49; Ru 0.42 -2.56 -0.34; Ru -0.96 2.24 0.96; W 2.56 -0.65 0.57; N 2.25 1.10 1.40; W -2.46 -0.80 -1.41; Ru -0.97 -1.63 2.30; N 2.12 -1.88 -1.14; N 0.50 2.67 -2.08; Ru -2.29 0.68 2.52"}, "moving_most_across_the_top": "the guest", "at_the_end": {"neighbours": {"N": {"count": 1, "shortest_Å": 2.41, "mean_Å": 2.41}, "Ru": {"count": 8, "shortest_Å": 2.53, "mean_Å": 2.84}, "W": {"count": 2, "shortest_Å": 2.72, "mean_Å": 2.87}}, "charge_e": 0.66, "volume_Å³": 15.1, "moment_μB": 0.0}, "jump_Å": 3.05, "neighbours_left_behind": 6, "other_atoms_that_moved_over_1_Å": ["N 1.1"], "band": [[0.0, 0.0], [0.1, 0.23], [0.4, 0.55], [0.7, 0.89], [1.3, 1.42], [1.9, 1.62], [2.4, 1.42], [2.9, 1.01], [3.0, 0.89], [3.0, 0.88]], "other_bands'_tops_eV": ["1.62", "2.55 (unfinished)", "2.98 (unfinished)"], "moved_with_spin": false, "rise_in_the_cell's_pressure_from_start_to_top_GPa": 2.15}}, {"cell": 1, "solution_energy_eV": {"r²SCAN": -0.14, "PBEsol": -0.25, "RPBE": 0.26}, "barrier_eV": {"r²SCAN": 0.93, "PBEsol": 0.82, "RPBE": 0.65}, "top_over_the_element_eV": {"r²SCAN": 0.79, "PBEsol": 0.57, "RPBE": 0.91}, "end_over_start_eV": {"r²SCAN": 0.74, "PBEsol": 0.59, "RPBE": 0.48}, "log10_of_the_hop's_rate_per_s": {"100 °C": {"r²SCAN": 0.3, "PBEsol": 1.8, "RPBE": 4.2, "spread": 3.9}, "400 °C": {"r²SCAN": 6.2, "PBEsol": 7.0, "RPBE": 8.3, "spread": 2.1}}, "in_r²SCAN": {"start's_distance_from_the_void_Å": 1.5, "at_the_start": {"neighbours": {"N": {"count": 2, "shortest_Å": 2.23, "mean_Å": 2.31}, "Ru": {"count": 5, "shortest_Å": 2.56, "mean_Å": 2.87}, "W": {"count": 3, "shortest_Å": 3.09, "mean_Å": 3.24}}, "charge_e": 0.91, "volume_Å³": 16.5, "moment_μB": 0.0, "atoms_near": "N 0.64 -2.13 0.20; N -1.51 -1.22 -1.40; Ru -0.33 2.28 1.12; Ru 0.17 -0.93 -2.49; N -0.15 -0.07 2.87; N 2.69 -0.31 1.16; Ru 1.03 1.62 -2.34; Ru -1.99 0.14 2.28; Ru -1.91 0.60 -2.29; W 1.56 0.83 2.53; W 2.53 -1.86 -0.24; N -3.21 0.03 0.72; N 1.54 2.48 1.58; W -2.98 1.75 -0.39; N -1.73 3.13 -0.09"}, "host_atoms_displaced_over_1_Å_at_the_start": {"N": 1, "Ru": 1}, "rise_in_the_cell's_pressure_on_insertion_GPa": 2.31, "estimated_change_at_a_relaxed_volume_eV": {"solution_energy": -0.09, "barrier": -0.12}, "at_the_top": {"neighbours": {"Ru": {"count": 4, "shortest_Å": 2.61, "mean_Å": 2.69}, "W": {"count": 3, "shortest_Å": 3.43, "mean_Å": 3.44}}, "charge_e": 0.56, "volume_Å³": 19.8, "moment_μB": 0.0, "atoms_near": "Ru -0.99 1.20 2.09; Ru -0.38 -2.15 -1.44; Ru 1.13 1.35 -1.96; Ru -2.48 -0.52 -1.41; N 0.90 1.34 2.51; N -2.28 2.06 0.74; N -2.11 -2.32 -0.49; N 2.02 -1.40 2.12; W 1.80 -2.82 0.71; N 2.85 -1.82 -0.56; W -1.68 2.80 -1.06; W 2.71 2.13 -0.28; W 0.73 3.08 1.52; N -0.02 -3.39 1.04; W -3.47 0.59 0.51; Ru -1.47 0.87 -3.17; W 0.91 -0.30 3.47"}, "moving_most_across_the_top": "Ru, 6.8 Å from the guest", "at_the_end": {"neighbours": {"Ru": {"count": 5, "shortest_Å": 2.6, "mean_Å": 2.8}, "W": {"count": 2, "shortest_Å": 3.27, "mean_Å": 3.27}}, "charge_e": 0.55, "volume_Å³": 19.5, "moment_μB": 0.0}, "jump_Å": 1.84, "neighbours_left_behind": 6, "other_atoms_that_moved_over_1_Å": ["Ru 1.4", "Ru 1.1", "Ru 1.0"], "band": [[0.0, 0.0], [0.0, 0.15], [0.1, 0.22], [0.3, 0.27], [0.7, 0.39], [1.0, 0.8], [1.4, 0.93], [1.6, 0.97], [1.7, 0.87], [1.8, 0.71]], "other_bands'_tops_eV": ["2.52", "2.54", "4.07 (unfinished)"], "moved_with_spin": false, "rise_in_the_cell's_pressure_from_start_to_top_GPa": 1.19}}, {"cell": 2, "took_the_site_of_a_host_atom": "Ru", "doubts": ["Some of these results are doubtful; see the notes after them."], "solution_energy_eV": {"r²SCAN": 1.95, "PBEsol": 1.77, "RPBE": 2.14}, "barrier_eV": {"r²SCAN": 2.48, "PBEsol": 2.79, "RPBE": 2.4}, "top_over_the_element_eV": {"r²SCAN": 4.43, "PBEsol": 4.56, "RPBE": 4.54}, "end_over_start_eV": {"r²SCAN": 2.01, "PBEsol": 2.42, "RPBE": 1.98}, "log10_of_the_hop's_rate_per_s": {"100 °C": {"r²SCAN": -20.7, "PBEsol": -24.8, "RPBE": -19.6, "spread": 5.2}, "400 °C": {"r²SCAN": -5.5, "PBEsol": -7.8, "RPBE": -4.8, "spread": 3.0}}, "in_r²SCAN": {"start's_distance_from_the_void_Å": 2.1, "at_the_start": {"neighbours": {"Ru": {"count": 7, "shortest_Å": 2.63, "mean_Å": 2.82}, "W": {"count": 2, "shortest_Å": 2.71, "mean_Å": 2.83}}, "charge_e": 0.42, "volume_Å³": 16.2, "moment_μB": 0.0, "atoms_near": "Ru 0.37 -2.60 0.05; Ru -2.53 -0.70 0.45; W -1.94 1.90 0.05; N 1.73 -1.74 -1.22; Ru 2.38 0.21 -1.42; Ru -1.05 0.22 2.64; N 2.46 1.41 0.26; Ru 1.16 -1.23 2.33; Ru 0.30 -1.29 -2.57; W 1.13 2.66 -0.51; Ru 1.29 1.72 2.13; Ru -0.14 2.01 -2.66; Ru -1.25 -2.29 2.24; N -0.60 3.40 0.22"}, "host_atoms_displaced_over_1_Å_at_the_start": {"Ru": 1}, "rise_in_the_cell's_pressure_on_insertion_GPa": 3.61, "estimated_change_at_a_relaxed_volume_eV": {"solution_energy": -0.23, "barrier": -0.42}, "at_the_top": {"neighbours": {"N": {"count": 1, "shortest_Å": 2.57, "mean_Å": 2.57}, "Ru": {"count": 8, "shortest_Å": 2.68, "mean_Å": 2.81}, "W": {"count": 3, "shortest_Å": 2.95, "mean_Å": 3.09}}, "charge_e": 0.57, "volume_Å³": 15.5, "moment_μB": 0.0, "atoms_near": "N 1.54 -0.25 -2.04; Ru 1.70 1.66 -1.24; Ru -2.28 -1.29 0.62; Ru 0.22 -2.67 0.26; Ru -2.16 1.16 1.21; Ru 1.89 -0.99 1.74; Ru -0.09 0.43 2.72; W 2.52 -1.35 -0.73; W -0.10 0.87 -2.82; N -1.47 1.92 -1.79; Ru 1.80 1.91 1.50; Ru -0.28 3.09 -0.49; N -1.94 -0.52 2.57; W -2.72 0.20 -2.00; N -1.70 2.95 0.73; W -0.75 -2.27 2.60"}, "moving_most_across_the_top": "Ru, 7.0 Å from the guest", "at_the_end": {"neighbours": {"N": {"count": 1, "shortest_Å": 2.25, "mean_Å": 2.25}, "Ru": {"count": 8, "shortest_Å": 2.68, "mean_Å": 2.81}, "W": {"count": 2, "shortest_Å": 2.94, "mean_Å": 3.0}}, "charge_e": 0.73, "volume_Å³": 14.6, "moment_μB": 0.0}, "jump_Å": 2.97, "neighbours_left_behind": 5, "other_atoms_that_moved_over_1_Å": ["Ru 2.7", "N 1.3"], "band": [[0.0, 0.0], [0.4, 0.25], [0.6, 0.53], [1.0, 1.04], [1.3, 1.83], [1.8, 2.14], [2.3, 2.37], [2.6, 2.41], [2.7, 2.44], [2.8, 2.26], [3.0, 2.0]], "other_bands'_tops_eV": ["2.51"], "moved_with_spin": false, "rise_in_the_cell's_pressure_from_start_to_top_GPa": 2.54}, "notes_on_the_results": {"doubts": ["The motion across the top is chiefly that of other atoms, so the barrier of the hopping atom's own step may differ."]}}, {"cell": 2, "took_the_site_of_a_host_atom": "Ru", "solution_energy_eV": {"r²SCAN": 1.33, "PBEsol": 1.49, "RPBE": 1.65}, "barrier_eV": {"r²SCAN": 2.84, "PBEsol": 2.8, "RPBE": 2.51}, "top_over_the_element_eV": {"r²SCAN": 4.16, "PBEsol": 4.29, "RPBE": 4.16}, "end_over_start_eV": {"r²SCAN": 1.47, "PBEsol": 1.23, "RPBE": 1.25}, "log10_of_the_hop's_rate_per_s": {"100 °C": {"r²SCAN": -25.4, "PBEsol": -24.9, "RPBE": -21.0, "spread": 4.4}, "400 °C": {"r²SCAN": -8.1, "PBEsol": -7.8, "RPBE": -5.6, "spread": 2.5}}, "in_r²SCAN": {"start's_distance_from_the_void_Å": 1.8, "at_the_start": {"neighbours": {"N": {"count": 1, "shortest_Å": 2.4, "mean_Å": 2.4}, "Ru": {"count": 8, "shortest_Å": 2.61, "mean_Å": 2.8}, "W": {"count": 2, "shortest_Å": 3.0, "mean_Å": 3.04}}, "charge_e": 0.68, "volume_Å³": 14.8, "moment_μB": 0.0, "atoms_near": "N 1.03 -0.69 -2.06; Ru -0.42 -0.15 2.58; Ru -2.21 -1.53 0.20; Ru 1.51 1.49 1.67; Ru -0.56 2.61 -0.57; Ru 1.71 -1.43 1.58; Ru -0.82 -1.78 -2.19; Ru 1.66 1.43 -1.96; W -0.40 0.62 -2.91; N -1.79 1.56 -1.85; Ru 0.11 -3.05 0.02; W 2.38 -1.68 -0.99; N -2.18 -1.04 2.21; N -2.48 1.88 1.08; Ru -0.78 2.63 2.04; Ru 3.39 0.58 -0.15"}, "host_atoms_displaced_over_1_Å_at_the_start": {"N": 1, "Ru": 1}, "rise_in_the_cell's_pressure_on_insertion_GPa": 4.1, "estimated_change_at_a_relaxed_volume_eV": {"solution_energy": -0.29, "barrier": -0.16}, "at_the_top": {"neighbours": {"Ru": {"count": 7, "shortest_Å": 2.71, "mean_Å": 2.89}, "W": {"count": 3, "shortest_Å": 2.82, "mean_Å": 3.07}}, "charge_e": 0.49, "volume_Å³": 16.6, "moment_μB": 0.0, "cell's_moment_μB": 1.0, "atoms_near": "Ru -2.36 0.89 0.99; Ru -0.98 0.11 -2.55; Ru -1.68 -2.04 0.85; W 2.79 0.31 -0.29; Ru -0.08 2.79 0.49; N 1.88 1.55 -1.52; Ru -0.29 -2.32 -1.69; W -0.77 -0.90 2.81; N 2.52 -1.75 0.15; Ru 2.03 0.58 2.29; Ru -2.85 -0.85 -1.12; W 0.13 2.41 -2.28; N 1.17 -1.09 2.94; Ru -0.20 1.83 2.81; Ru 0.66 -3.39 0.46; N 1.11 -1.58 -2.95; N -1.89 0.81 2.92"}, "moving_most_across_the_top": "Ru, 2.8 Å from the guest", "at_the_end": {"neighbours": {"N": {"count": 1, "shortest_Å": 2.37, "mean_Å": 2.37}, "Ru": {"count": 7, "shortest_Å": 2.62, "mean_Å": 2.8}, "W": {"count": 4, "shortest_Å": 2.79, "mean_Å": 3.03}}, "charge_e": 0.67, "volume_Å³": 14.2, "moment_μB": 0.0}, "jump_Å": 2.82, "neighbours_left_behind": 5, "other_atoms_that_moved_over_1_Å": ["Ru 2.8", "Ru 2.8", "W 2.7"], "band": [[0.0, 0.0], [0.1, 0.34], [0.2, 1.28], [1.2, 2.0], [1.8, 2.72], [1.9, 2.83], [2.0, 2.79], [2.1, 2.95], [2.3, 1.65], [2.5, 1.15], [2.8, 1.41]], "band's_warnings": ["neb_end_point"], "other_bands'_tops_eV": ["4.07 (unfinished)"], "moved_with_spin": false, "rise_in_the_cell's_pressure_from_start_to_top_GPa": 1.01}}, {"cell": 3, "doubts": ["Some of these results are doubtful; see the notes after them."], "solution_energy_eV": {"r²SCAN": 0.27, "PBEsol": 0.35, "RPBE": 0.47}, "barrier_eV": {"r²SCAN": 3.63, "PBEsol": 3.92, "RPBE": 3.31}, "top_over_the_element_eV": {"r²SCAN": 3.9, "PBEsol": 4.27, "RPBE": 3.78}, "end_over_start_eV": {"r²SCAN": 3.35, "PBEsol": 3.52, "RPBE": 2.98}, "log10_of_the_hop's_rate_per_s": {"100 °C": {"r²SCAN": -36.1, "PBEsol": -40.1, "RPBE": -31.8, "spread": 8.3}, "400 °C": {"r²SCAN": -14.0, "PBEsol": -16.2, "RPBE": -11.6, "spread": 4.6}}, "in_r²SCAN": {"start's_distance_from_the_void_Å": 0.6, "at_the_start": {"neighbours": {"Ru": {"count": 4, "shortest_Å": 2.53, "mean_Å": 2.73}, "W": {"count": 3, "shortest_Å": 3.13, "mean_Å": 3.19}}, "charge_e": 0.7, "volume_Å³": 17.3, "moment_μB": 0.0, "atoms_near": "Ru 0.31 -1.46 2.04; Ru 1.06 1.32 -2.00; N -0.94 0.95 -2.26; Ru -2.46 0.96 -0.62; N -2.53 -1.01 -0.39; N 2.65 0.83 -0.82; N -0.35 -1.89 -2.17; N 0.71 2.85 -0.49; Ru -1.40 -2.65 -0.51; N -1.66 -0.90 2.39; W -1.85 1.07 2.28; N -1.84 2.43 0.81; W 1.12 -2.72 -1.18; W 2.48 2.01 0.78; N 2.41 -1.56 1.91; Ru 0.45 1.38 3.19"}, "host_atoms_displaced_over_1_Å_at_the_start": {"N": 2, "Ru": 1, "W": 1}, "rise_in_the_cell's_pressure_on_insertion_GPa": 3.64, "estimated_change_at_a_relaxed_volume_eV": {"solution_energy": -0.24, "barrier": -0.6}, "at_the_top": {"neighbours": {"N": {"count": 1, "shortest_Å": 2.25, "mean_Å": 2.25}, "Ru": {"count": 4, "shortest_Å": 2.71, "mean_Å": 2.81}, "W": {"count": 4, "shortest_Å": 2.73, "mean_Å": 2.99}}, "charge_e": 0.48, "volume_Å³": 17.6, "moment_μB": 0.0, "atoms_near": "N 1.33 1.77 -0.39; Ru 1.40 0.66 2.22; Ru -1.26 0.16 2.40; W -2.63 -0.20 -0.72; N -1.83 -1.99 -0.47; W 2.36 -1.46 0.47; Ru 0.00 -2.67 -0.98; Ru 0.26 -2.26 1.88; W 2.16 0.83 -1.94; N -2.31 1.21 -2.02; N -0.76 3.21 -0.19; N 0.31 1.74 -2.81; W -1.73 2.56 1.38; N 3.38 -0.19 -0.78; N 2.05 -2.73 -0.91"}, "moving_most_across_the_top": "N, 4.4 Å from the guest", "at_the_end": {"neighbours": {"N": {"count": 1, "shortest_Å": 2.23, "mean_Å": 2.23}, "Ru": {"count": 4, "shortest_Å": 2.71, "mean_Å": 2.81}, "W": {"count": 4, "shortest_Å": 2.72, "mean_Å": 2.97}}, "charge_e": 0.46, "volume_Å³": 17.9, "moment_μB": 0.0}, "jump_Å": 2.99, "neighbours_left_behind": 4, "other_atoms_that_moved_over_1_Å": ["Ru 2.3", "N 1.5", "W 1.5", "N 1.2", "N 1.1"], "band": [[0.0, 0.0], [0.1, 0.28], [0.5, 0.76], [0.9, 1.51], [1.5, 2.61], [1.9, 3.16], [2.4, 3.34], [2.7, 3.44], [2.9, 3.38], [3.0, 3.5], [3.0, 3.21]], "other_bands'_tops_eV": ["3.84 (unfinished)", "4.01 (unfinished)", "4.01 (unfinished)", "4.15 (unfinished)", "4.31 (unfinished)"], "moved_with_spin": false, "rise_in_the_cell's_pressure_from_start_to_top_GPa": 3.31}, "notes_on_the_results": {"doubts": ["The motion across the top is chiefly that of other atoms, so the barrier of the hopping atom's own step may differ."]}}, {"cell": 3, "took_the_site_of_a_host_atom": "Ru", "solution_energy_eV": {"r²SCAN": 0.77, "PBEsol": 0.52, "RPBE": 1.08}, "barrier_eV": {"r²SCAN": 1.7, "PBEsol": 1.72, "RPBE": 1.53}, "top_over_the_element_eV": {"r²SCAN": 2.47, "PBEsol": 2.24, "RPBE": 2.6}, "end_over_start_eV": {"r²SCAN": 0.93, "PBEsol": 0.92, "RPBE": 0.79}, "log10_of_the_hop's_rate_per_s": {"100 °C": {"r²SCAN": -10.1, "PBEsol": -10.4, "RPBE": -7.7, "spread": 2.7}, "400 °C": {"r²SCAN": 0.4, "PBEsol": 0.2, "RPBE": 1.7, "spread": 1.5}}, "host_settled_in_another_run_by_eV": {"r²SCAN": 0.34}, "in_r²SCAN": {"start's_distance_from_the_void_Å": 2.3, "at_the_start": {"neighbours": {"N": {"count": 1, "shortest_Å": 2.17, "mean_Å": 2.17}, "Ru": {"count": 7, "shortest_Å": 2.69, "mean_Å": 2.85}, "W": {"count": 3, "shortest_Å": 2.8, "mean_Å": 3.06}}, "charge_e": 0.7, "volume_Å³": 15.3, "moment_μB": 0.0, "atoms_near": "N -1.52 -1.51 0.30; Ru 1.06 2.45 0.30; Ru -0.20 2.01 -1.89; Ru -1.95 1.98 0.00; Ru -2.37 -0.15 1.47; W 2.58 -0.82 0.74; N 2.47 -0.46 -1.28; Ru -0.54 1.68 2.32; Ru 0.52 -0.49 -2.85; W -1.11 -2.45 -1.32; Ru 0.80 -1.26 2.66; W 2.68 1.52 -1.37; Ru -1.18 -2.63 1.92; W 1.99 -2.36 -1.77; Ru 1.11 -3.34 0.62"}, "host_atoms_displaced_over_1_Å_at_the_start": {"N": 1, "Ru": 1}, "rise_in_the_cell's_pressure_on_insertion_GPa": 2.32, "estimated_change_at_a_relaxed_volume_eV": {"solution_energy": -0.14, "barrier": -0.13}, "at_the_top": {"neighbours": {"N": {"count": 1, "shortest_Å": 2.34, "mean_Å": 2.34}, "Ru": {"count": 6, "shortest_Å": 2.62, "mean_Å": 2.7}, "W": {"count": 2, "shortest_Å": 2.65, "mean_Å": 2.86}}, "charge_e": 0.63, "volume_Å³": 15.4, "moment_μB": 0.0, "atoms_near": "N -1.91 1.34 -0.25; Ru 1.28 2.21 -0.57; N 0.81 -1.78 1.78; W 0.44 -2.61 -0.01; Ru -0.83 1.51 -2.04; Ru 0.21 -0.13 2.69; Ru 2.26 -0.40 -1.45; Ru -0.34 2.23 1.51; Ru -0.15 -1.27 -2.46; N -1.47 0.89 2.48; W -2.85 0.23 1.13; N -1.45 -2.99 0.60; N -3.34 -1.14 -0.24"}, "moving_most_across_the_top": "Ru, 2.7 Å from the guest", "at_the_end": {"neighbours": {"N": {"count": 1, "shortest_Å": 2.26, "mean_Å": 2.26}, "Ru": {"count": 6, "shortest_Å": 2.59, "mean_Å": 2.71}, "W": {"count": 3, "shortest_Å": 2.65, "mean_Å": 2.96}}, "charge_e": 0.48, "volume_Å³": 15.5, "moment_μB": 0.0}, "jump_Å": 2.35, "neighbours_left_behind": 6, "other_atoms_that_moved_over_1_Å": ["N 2.3", "Ru 2.2", "W 1.3", "N 1.1"], "band": [[0.0, 0.0], [0.2, 0.33], [0.9, 0.99], [1.7, 1.24], [1.9, 1.41], [2.0, 1.77], [2.1, 1.63], [2.2, 1.53], [2.3, 1.01], [2.4, 0.63], [2.4, 0.93]], "band's_warnings": ["neb_end_point"], "other_bands'_tops_eV": ["1.77", "2.21 (unfinished)"], "moved_with_spin": false, "rise_in_the_cell's_pressure_from_start_to_top_GPa": 1.08}}], "run_times": ["a search for paths on the learned potential PET-MAD-S 1.6 (109 atoms): 3,478 s on 16 vCPUs (Intel Xeon).", "r²SCAN relaxations and elastic bands in our DFT code, for a guest in a void, 14 runs (109 atoms): 36 to 188 s each on one H100.", "searches for saddles and their ends with a learned potential, and not DFT, 6 runs (109 atoms): 23 to 86 s each on one shared H100.", "searches for lower electronic states, and single points in r²SCAN, PBEsol and RPBE, in our DFT code, 7 runs (108 to 109 atoms): 50 to 135 s each on one H100.", "a search for paths on the learned potential PET-MAD-S 1.6, 3 runs (109 atoms): 1,968 to 2,675 s each on 4 vCPUs (AMD EPYC).", "r²SCAN relaxation of an element's crystal in our DFT code (1 atoms): 19 s on 8 vCPUs (AMD EPYC).", "PBEsol relaxation of an element's crystal in our DFT code (1 atoms): 16 s on 8 vCPUs (AMD EPYC).", "RPBE relaxation of an element's crystal in our DFT code (1 atoms): 20 s on 8 vCPUs (AMD EPYC).", "searches for lower electronic states, and single points in r²SCAN, PBEsol and RPBE, in our DFT code, 2 runs (108 atoms): 39 to 40 s each on one H200."]}